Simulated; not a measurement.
{"formula": "Sr2UPuO6", "space_group": "P2_1/c", "property": "magnetic ground state among collinear orders", "method": {"name": "r²SCAN+U (U = 1 eV on uranium and 1 eV on Pu)", "program": "dft", "known_error": "Our tests don't give its error for the magnetic order of a compound of Np or Pu, and it can choose the wrong order, or give one to a crystal that really has none."}, "notes": ["The moments are spins alone, and a site's is that within a sphere whose radius is about 0.4 of its atom's shortest bond.", "A label such as O1 counts that element's sites, in the structure's order.", "The values with spin–orbit coupling rest on a further run, with no atom moved and the spins started along c. All the others leave it out. A small change in an actinide's spin doesn't show that the coupling matters little.", "The moments on uranium and plutonium are the spins alone, without the orbital moment, which opposes the spin and is usually as large or larger. The real moments on uranium and plutonium, and their order, may be quite different, or they may vanish. With five 5f electrons plutonium's real moment is about 1 μB at most, and with six it is zero, so a larger spin here doesn't mean a larger real moment.", "In our tests on UO₂, CeO₂ and CeF₃, the gap in r²SCAN+U was about 1 to 3 eV too narrow (against the measured gaps in Chen and Kaltsoyannis, J. Phys. Chem. C 126, 11426, 2022; Lukens et al., Chemical Science, 2023; and Itoh et al., Journal of Luminescence, 2009).", "With spin–orbit coupling a gap in r²SCAN+U is usually too narrow, so it needn't be nearer the real one than the gap without."], "caution": "Some of these results are doubtful; see the notes after them.", "structure": {"cell": {"a": 5.997, "b": 6.189, "c": 10.468, "beta": 124.68}, "sites": [["Sr", "4e", 0.268, 0.0475, 0.7537], ["U", "2a", 0, 0, 0], ["Pu", "2d", 0.5, 0, 0.5], ["O", "4e", 0.1266, 0.0513, 0.2372], ["O", "4e", 0.2589, 0.7152, 0.0668], ["O", "4e", 0.3417, 0.1912, 0.0517]], "relaxed_in": "r²SCAN+U (U = 1 eV on uranium and 1 eV on Pu)", "starting_structure": "a calculated one from the Alexandria database"}, "values": {"magnetic_order": "ferromagnetic", "kind_of_order_is_decided_in_this_method": true, "net_moment_μB_per_formula_unit": 6.0, "magnetisation_T": 0.44, "site_moments_μB": {"U": 0.95, "Pu": 4.35, "O1": -0.04, "O2": -0.04, "O3": -0.04}, "with_spin_orbit": {"sizes_of_spin_moments_μB": {"U": 0.89, "Pu": 4.18}, "net_spin_moment_μB_per_formula_unit": 5.79}, "without_it_on_the_same_k_points": {"sizes_of_spin_moments_μB": {"U": 0.95, "Pu": 4.35}, "net_spin_moment_μB_per_formula_unit": 6.0}, "list_of_orders": [{"order": "parallel spins", "energy_meV_per_magnetic_atom": 0}, {"order": "spins opposed in 1/3 of the Pu–U pairs at 4.31 Å, all of the U–U pairs at 6.00 Å and all at 6.19 Å", "energy_meV_per_magnetic_atom": 2.3}, {"order": "spins opposed in 1/3 of the Pu–U pairs at 4.31 Å, none of the U–U pairs at 6.00 Å and all at 6.19 Å", "energy_meV_per_magnetic_atom": 2.3}, {"order": "Pu opposed to U (spins opposed in all of the Pu–U pairs at 4.31 Å, none of the U–U pairs at 6.00 Å and none at 6.19 Å)", "energy_meV_per_magnetic_atom": 10.4}]}, "ground_state": {"method": "r²SCAN+U", "program": "dft", "energy_above_hull_meV_per_atom": 0}, "notes_on_the_results": {"notes": ["By their coarse meshes of k-points, the list's energies can be several meV off.", "The pairs that O bridges at over 140° are Pu–O–U at 4.31 Å (142 to 148°).", "This is the lowest state found from 16 collinear starts. The list's distances and energies, per U or Pu atom, are from rougher runs with fewer k-points, on the structure relaxed from parallel spins. With the full k-points, and relaxed only where that promised a gain, the best other state lies 2.3 meV per U or Pu atom higher. The list leaves out further states, from +2.4 up.", "The electrons with a U may settle in several states, and this is the lowest that a search found in this cell."]}}